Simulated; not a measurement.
{"formula": "PtP2S6", "space_group": "C2", "property": "relaxed structure and formation energy", "method": {"name": "r²SCAN+rVV10", "program": "dft", "known_error": "On layered crystals in our tests, it missed measured formation enthalpies by 0.08 eV per atom and volumes by 1.9% on average. Its competing phases and elements may have used any of our builds. Put on one zero, their energies agreed within 0.13 meV per atom in nine of ten, but about one magnetic run in fifty ended in another state."}, "notes": ["A learned potential took the relaxation's first steps, and DFT finished it. No distortion of lower symmetry was looked for, except any that an order of spins or orbitals brings, so the crystal may be unstable against one.", "The values with spin–orbit coupling rest on a further run, with no atom moved. All the others leave it out.", "The hull is built from a list of measured and predicted phases of these elements, in the same method. Most of those were relaxed by a learned potential and then loosely by DFT, which in a few left the potential's cell as it was.", "In our tests the cohesive energies of 22 transition metals missed by 0.4 eV per atom on average, and a compound carries its elements' errors in proportion.", "A label such as S1 counts that element's sites, in the structure's order.", "The formation energy is relative to fcc Pt, black P (measured enthalpies usually start from red P or else from white P, which lies higher) and orthorhombic S₈.", "The gap in r²SCAN+rVV10 is typically 20 to 30% too narrow, by our tests."], "values": {"formation_energy_eV_per_atom": -0.297, "energy_above_hull_meV_per_atom": 8, "cohesive_energy_eV_per_atom": 3.82, "band_gap_eV": 1.26, "gap_is_direct": false, "least_direct_gap_eV": 1.45, "density_g_per_cm3": 4.0, "volume_Å3_per_atom": 20.72, "magnetic_order": "none", "formation_energy_with_spin_orbit_eV_per_atom": -0.298, "band_gap_with_spin_orbit_eV": 1.2, "least_direct_gap_with_spin_orbit_eV": 1.46, "dimensions_of_bonding": 2, "is_polar": true, "nearest_neighbours_Å": {"P–S": 2.03, "Pt–S": 2.42}, "neighbours": {"Pt": "6 S at 2.42 Å [PtS₆ octahedron, angles 82 to 98°]", "P": "3 S (2 at 2.03 and 1 at 2.04 Å) and 1 P at 2.16 Å", "S1": "1 P at 2.03 Å and 1 Pt at 2.42 Å (P–S–Pt 104°)", "S2": "1 P at 2.04 Å and 1 Pt at 2.42 Å (P–S–Pt 104°)", "S3": "1 P at 2.03 Å and 1 Pt at 2.42 Å (P–S–Pt 104°)"}, "lowest_mixture_of_other_formulas": [{"formula": "P4S10", "space_group": "P-1", "share_of_atoms": 0.667, "formation_energy_eV_per_atom": -0.209, "structure_is_from": "the Materials Project"}, {"formula": "PtS2", "space_group": "P-3m1", "share_of_atoms": 0.286, "formation_energy_eV_per_atom": -0.444, "structure_is_from": "the Materials Project"}, {"formula": "PtP2", "space_group": "Pa-3", "share_of_atoms": 0.048, "formation_energy_eV_per_atom": -0.797, "structure_is_from": "the Materials Project"}], "energy_above_that_mixture_meV_per_atom": 8}, "structure": {"cell": {"a": 5.784, "b": 10.016, "c": 6.705, "beta": 106.22}, "sites": [["Pt", "2a", 0, 0, 0], ["P", "4c", 0.0548, 0.6667, 0.1679], ["S", "4c", 0.2378, 0.8411, 0.2447], ["S", "4c", 0.2372, 0.1596, 0.2427], ["S", "4c", 0.2398, -0.0002, 0.7568]], "relaxed_in": "r²SCAN+rVV10", "before_relaxation": {"source": "a calculated one from the Alexandria database", "space_group": "C2", "cell": {"a": 5.849, "b": 10.127, "c": 7.451, "beta": 104.8}, "sites": [["Pt", "2a", 0, 0, 0], ["P", "4c", 0.0494, 0.6665, 0.1511], ["S", "4c", 0.2256, 0.8409, 0.2213], ["S", "4c", 0.2338, 0.1564, 0.2211], ["S", "4c", 0.2431, 0.0027, 0.7785]]}}, "notes_on_the_results": {"notes": ["Through its 6 S, Pt shares corners with 6 P. Through its 3 S, P shares corners with 3 Pt.", "The strongest bonds, judged by their lengths, form layers, and the shortest contact between those is S–S at 3.77 Å.", "Another structure of this formula, one built by analogy with a form of SnP₂S₆, in space group R3, is level with the crystal, and has nearly the same volume.", "No moments survive from a start with parallel spins.", "The band gap is indirect, from a point near k = (0.39, 1, −0.22) to a point near k = (0.34, 0, −0.24). The least direct gap lies at a point near k = (0, 0.71, 0.5). Here k is in the reciprocal axes of the conventional cell."]}, "run_times": {"relaxation_and_ground_state": ["The learned potential PET-MAD, first guess at the structure, which DFT may not use (9 atoms): 9 s on 4 vCPUs (AMD EPYC).", "r²SCAN+rVV10 single point, 2 runs (9 atoms): 7 s (32 k-points) and 9 s (48 k-points, spin-polarised) on 4 vCPUs.", "r²SCAN+rVV10 relaxation, 2 runs (9 atoms): 11 s (192 k-points, 2 steps) and 14 s (48 k-points, 8 steps) on 4 vCPUs.", "r²SCAN+rVV10 single point with band energies (9 atoms, 48 k-points, bands at 120 k-points): 9 s on 16 vCPUs (AMD EPYC).", "r²SCAN+rVV10 single point with band energies, 2 runs (9 atoms, 48 k-points): 10 s (bands at 27 k-points) and 13 s (bands at 55 k-points) on 4 vCPUs (AMD EPYC).", "r²SCAN+rVV10+SOC single point with band energies (9 atoms, 32 k-points, bands at 13 k-points): 8 s on 16 vCPUs (AMD EPYC).", "Together these used 9.4 vCPU-minutes."]}}